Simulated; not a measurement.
{"formula": "RbSrMgI5", "space_group": "C2/c", "property": "Bader charges", "method": {"name": "r²SCAN+rVV10, with Bader's analysis of the density", "program": "our DFT code", "known_error": "In our tests on over 100 crystals, our DFT code's and VASP's mean charges of an element differed by 0.01 e in the median, and by about 0.3 e at most, in perchlorates, where our DFT code's match a calculation with all the electrons."}, "notes": ["A Bader charge is not an oxidation state: in a salt it's usually smaller, and in an alloy it also counts how the atoms share the space.", "Our own script averages the atoms' charges, and gives any maximum of the density on a bond between two like atoms of a non-metal or metalloid to those atoms.", "The values leave out spin–orbit coupling.", "The remaining notes are on the crystal's structure and ground state.", "The gap of a halide in r²SCAN+rVV10 is typically 25 to 35% too narrow, by our tests.", "With spin–orbit coupling a gap in r²SCAN+rVV10 is usually too narrow, so it needn't be nearer the real one than the gap without."], "structure": {"cell": {"a": 10.349, "b": 13.877, "c": 11.232, "beta": 112.93}, "sites": [["Rb", "4e", 0, 0.359, 0.25], ["Sr", "4a", 0, 0, 0], ["Mg", "4e", 0, 0.6835, 0.25], ["I", "4e", 0, 0.1022, 0.25], ["I", "8f", 0.1335, 0.2097, 0.6293], ["I", "8f", 0.1747, 0.4295, 0.9494]], "relaxed_in": "r²SCAN+rVV10", "starting_structure": "a calculated one from the Alexandria database"}, "values": {"mean_charges_e": {"Rb": 0.85, "Sr": 1.55, "Mg": 1.65, "I": -0.81}, "mean_basin_volumes_Å3": {"Rb": 31.9, "Sr": 20.6, "Mg": 7.2, "I": 60.2}}, "ground_state": {"method": "r²SCAN+rVV10", "program": "our DFT code", "energy_above_hull_meV_per_atom": 64, "magnetic_order": "none"}, "notes_on_the_results": {"notes": ["The basins leave out 3% of the cell, where the density is under 0.001 electrons per bohr³."]}, "run_times": {"this_property": ["Our DFT code, r²SCAN+rVV10 single point with Bader charges (16 atoms, 63 k-points): 27 s on 16 vCPUs (Intel Xeon)."]}}